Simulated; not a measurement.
{"formula": "YIr3Cu2", "space_group": "P6/mmm", "property": "relaxed structure and formation energy", "method": {"name": "r²SCAN", "program": "our DFT code", "known_error": "On alloys and other crystals with few anions or none in our tests, it missed measured formation enthalpies by 0.05 eV per atom and volumes by 1.5% on average. Its competing phases and elements may have used any of our builds. Put on one zero, their energies agreed within 0.13 meV per atom in nine of ten, but about one magnetic run in fifty ended in another state."}, "notes": ["A learned potential took the relaxation's first steps, and DFT finished it. No distortion of lower symmetry was looked for, except any that an order of spins or orbitals brings, so the crystal may be unstable against one.", "The values with spin–orbit coupling rest on a further run, with no atom moved and the spins started along c. All the others leave it out. In our tests on six compounds, our DFT code and VASP differed by 0.01 eV per atom on average in the coupling's effect on the formation energy.", "The hull is built from a list of measured and predicted phases of these elements, in the same method. Most of those were relaxed by a learned potential and then loosely by DFT, which in a few left the potential's cell as it was.", "In our tests the cohesive energies of 22 transition metals missed by 0.4 eV per atom on average, and a compound carries its elements' errors in proportion.", "The states at the Fermi level are averaged over about 0.1 eV.", "The formation energy is relative to hcp Y (ferromagnetic in r²SCAN, unlike the real metal; the moments lower that metal by about 40 meV per Y atom), fcc Ir and fcc Cu.", "Our list of phases has no other structure of this formula, so none was compared."], "caution": "Some of these results are doubtful; see the notes after them.", "values": {"formation_energy_eV_per_atom": -0.329, "energy_above_hull_meV_per_atom": 107, "cohesive_energy_eV_per_atom": 5.88, "band_gap_eV": 0.0, "states_at_fermi_level_per_eV_per_atom": 0.6, "unenhanced_sommerfeld_coefficient_mJ_per_K2_per_mol_of_atoms": 1.42, "density_g_per_cm3": 13.63, "volume_Å3_per_atom": 16.09, "magnetic_order": "antiferromagnetic", "kind_of_order_is_decided_in_this_method": false, "net_moment_μB_per_formula_unit": 0.0, "formation_energy_with_spin_orbit_eV_per_atom": -0.347, "band_gap_with_spin_orbit_eV": 0.0, "states_at_fermi_level_with_spin_orbit_per_eV_per_atom": 0.64, "dimensions_of_bonding": 3, "is_polar": false, "nearest_neighbours_Å": {"Ir–Cu": 2.53, "Y–Cu": 3.03}, "neighbours": {"Y": "6 Cu at 3.03 Å and 12 Ir at 3.31 Å", "Ir": "4 Cu at 2.53 Å, 4 Ir at 2.63 Å and 4 Y at 3.31 Å [icosahedron]", "Cu": "6 Ir at 2.53 Å, 3 Y at 3.03 Å and 3 Cu at 3.03 Å"}, "lowest_mixture_of_other_formulas": [{"formula": "YIr2", "space_group": "Fd-3m", "share_of_atoms": 0.5, "formation_energy_eV_per_atom": -0.872, "structure_is_from": "the Materials Project"}, {"formula": "Cu", "share_of_atoms": 0.333}, {"formula": "Ir", "share_of_atoms": 0.167}], "energy_above_that_mixture_meV_per_atom": 107}, "structure": {"cell": {"a": 5.251, "c": 4.044}, "sites": [["Y", "1a", 0, 0, 0], ["Ir", "3g", 0.5, 0, 0.5], ["Cu", "2c", "1/3", "2/3", 0]], "relaxed_in": "r²SCAN", "before_relaxation": {"source": "a calculated one from the Alexandria database", "space_group": "P6/mmm", "cell": {"a": 5.294, "c": 4.079}, "sites": [["Y", "1a", 0, 0, 0], ["Ir", "3g", 0.5, 0, 0.5], ["Cu", "2c", "1/3", "2/3", 0]]}}, "notes_on_the_results": {"notes": ["The magnetic order is undecided, since the lowest states are too close to rank with confidence. Only some starts reach its moments, and DFT often gives such a metal moments that the real one lacks, so this one's may not be real.", "The moments vanish in a run with spin–orbit coupling, so the magnetic order that is given may exist only without it."]}, "run_times": {"relaxation_and_ground_state": ["The learned potential PET-MAD, first guess at the structure, which DFT may not use (6 atoms): 8 s on 4 vCPUs (AMD EPYC).", "Our DFT code, r²SCAN single point, 12 runs: from 5 s (6 atoms, 150 k-points, spin-polarised) to 1.7 min (12 atoms, 216 k-points, spin-polarised, light settings) on 4 vCPUs, summing to 3.8 min.", "Our DFT code, r²SCAN single point, 3 runs (12 atoms, spin-polarised): from 15 s (245 k-points, light settings) to 16 s (600 k-points) on 16 vCPUs (Intel Xeon), summing to 47 s.", "Our DFT code, r²SCAN relaxation (6 atoms, 441 k-points, 4 steps): 13 s on 4 vCPUs (Intel Xeon).", "Our DFT code, r²SCAN relaxation, 2 runs: 9 s (6 atoms, 1,200 k-points, 4 steps) and 18 s (12 atoms, 600 k-points, spin-polarised, 5 steps) on 16 vCPUs.", "Our DFT code, r²SCAN single point with band energies (12 atoms, 600 k-points, bands at 125 k-points, spin-polarised): 27 s on 16 vCPUs (Intel Xeon).", "Our DFT code, r²SCAN single point with density of states (12 atoms, 144 k-points, 1,152-point k-mesh for the density of states, spin-polarised): 29 s on 16 vCPUs (Intel Xeon).", "Our DFT code, r²SCAN+SOC single point with density of states, 2 runs (12 atoms, 144 k-points, 1,152-point k-mesh for the density of states): 58 to 65 s each on 16 vCPUs (Intel Xeon).", "Our DFT code, r²SCAN+SOC single point with density of states (12 atoms, 144 k-points, 1,152-point k-mesh for the density of states): 9.9 min on 16 vCPUs (Intel Xeon).", "Together these used 4.0 vCPU-hours."]}}